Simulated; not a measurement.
{"formula": "SnMo6Se8", "space_group": "R-3", "property": "plasma frequency and Fermi velocity", "method": {"name": "r²SCAN", "program": "The DFT code and BoltzTraP2 26.3.1", "known_error": "In our tests on 28 metals, its plasma frequencies missed the measured ones by 13% in the median and were mostly too high, most of all in the magnets Fe and FeSn, at 1.7 and 2.6 times the measured."}, "notes": ["BoltzTraP2 interpolated the bands from 120 irreducible k-points. The sums over the Fermi surface are at 300 K, without spin–orbit coupling. The plasma frequency is Drude's, unscreened. All electrons are taken to have one mean free path λ, which isn't calculated. Correlations that make electrons heavier are left out."], "values": {"plasma_frequency_eV": 1.26, "rms_fermi_velocity_1e5_m_per_s": 1.81, "resistivity_times_mean_free_path_1e-16_ohm_m2": 60.4, "lowest_plasma_frequency_eV": 1.17, "highest_plasma_frequency_eV": 1.42, "resistivity_times_mean_free_path_along_best_axis_1e-16_ohm_m2": 49.7, "resistivity_times_mean_free_path_along_worst_axis_1e-16_ohm_m2": 67.7}, "structure": {"cell": {"a": 9.626, "c": 11.942}, "sites": [["Sn", "3a", 0, 0, 0], ["Mo", "18f", 0.0144, 0.1664, 0.4074], ["Se", "6c", 0, 0, 0.2406], ["Se", "18f", 0.0031, 0.3725, 0.2512]], "relaxed_in": "r²SCAN", "starting_structure": "a calculated one from the Materials Project"}, "ground_state": {"method": "r²SCAN", "program": "dft", "energy_above_hull_meV_per_atom": 28, "magnetic_order": "none"}, "notes_on_the_results": {"notes": ["The plasma frequency is 1.17 eV in the ab plane and 1.42 along c, with a root mean square of 1.26.", "The resistivity times λ is 67.7 × 10⁻¹⁶ Ω m² in the ab plane and 49.7 along c, with a harmonic mean of 60.4.", "The remaining notes are on the crystal's structure and ground state.", "The ground state's Fermi level lies about 0.3 eV below a gap of about 0.9 eV, with 2 holes between them for every 15 atoms."]}, "run_times": {"this_property": ["r²SCAN single point with band energies, 3 runs (15 atoms, 128 k-points): from 11 s (bands at 46 k-points) to 22 s (bands at 320 k-points) on 16 vCPUs (AMD EPYC), summing to 51 s.", "BoltzTraP2, band interpolation and Boltzmann transport, 2 runs (15 atoms, 4 bands): 2 s (46 irreducible k-points) and 2 s (120 irreducible k-points) on 4 vCPUs (Intel Xeon).", "Together these used 14 vCPU-minutes."]}}